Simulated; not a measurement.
{"formula": "RbAtF", "space_group": "I4/mmm", "property": "spin–orbit splittings at the band edges", "method": {"name": "r²SCAN with spin–orbit coupling", "program": "dft", "known_error": "In our tests on 11 semiconductors with no atom heavier than tellurium, r²SCAN's split-off energies were typically 5% under the measured ones (in Carrier and Wei, arXiv:cond-mat/0403409), while its gaps are usually too narrow, and its spin splittings have had only one test against measurement (Sakano et al., arXiv:1205.3005)."}, "notes": ["The bands, and so the gap, were made self-consistent with spin–orbit coupling, with no atom moved.", "The crystal has an inversion, which with time reversal keeps every level twofold, so no band's spins are split.", "Coordinates of k are in the reciprocal axes of the conventional cell.", "The remaining notes are on the crystal's structure and ground state.", "Nearly all the compounds of At from which the hull is built are copies of like elements' compounds, so a missing competing phase is likelier than usual.", "Spin–orbit coupling, left out unless a result names it, is strong in At. In our r²SCAN tests it raised four astatides' formation energies by 0.2 eV per At atom, lowered KAtF₄'s by as much, and narrowed the astatides' gaps by up to 0.9 eV.", "The ground state's two gaps alone don't show whether spin–orbit coupling has inverted the bands.", "With spin–orbit coupling a gap in r²SCAN+rVV10 is usually too narrow, unless the bands are inverted, so it needn't be nearer the real one than the gap without."], "caution": "Some of these results are doubtful; see the notes after them.", "structure": {"cell": {"a": 4.174, "c": 21.387}, "sites": [["Rb", "4e", 0, 0, 0.1814], ["At", "4e", 0, 0, 0.4318], ["F", "4e", 0, 0, 0.3078]], "relaxed_in": "r²SCAN+rVV10", "starting_structure": "a guess, made by putting other elements into another crystal's structure, with its cell estimated from like compounds, by learned potentials and a fit to DFT's volumes"}, "values": {"r²SCAN_gap_without_the_coupling_eV": 1.06, "r²SCAN_gap_with_the_coupling_eV": 0.67, "valence_top_at": "zone-boundary point k = (0, 0, 1)", "conduction_bottom_at": "zone-boundary point k = (0, 0, 1)", "valence_spin_splitting_meV": 0, "valence_spin_splitting_coefficient_α_eV_Å": 0, "conduction_spin_splitting_meV": 0, "conduction_spin_splitting_coefficient_α_eV_Å": 0}, "ground_state": {"method": "r²SCAN+rVV10", "program": "dft", "energy_above_hull_meV_per_atom": 52, "magnetic_order": "none"}, "notes_on_the_results": {"notes": ["In so narrow a gap the coupling may have inverted the bands, which this calculation doesn't check.", "Without the coupling, neither edge is a threefold level that lies clear of the other bands, so no split-off energy is given.", "The remaining notes are on the crystal's structure and ground state.", "At its size, the gap in r²SCAN+rVV10 is typically 20 to 40% too narrow, by our tests, and can be under half the real one."]}, "run_times": {"this_property": ["r²SCAN single point, 2 runs (6 atoms): 8 s (64 k-points) and 13 s (243 k-points) on 4 vCPUs (Intel Xeon).", "r²SCAN single point with band energies, 2 runs (6 atoms, 64 k-points): 8 s (bands at 18 k-points) and 12 s (bands at 53 k-points) on 4 vCPUs (Intel Xeon).", "r²SCAN+SOC single point with band energies (6 atoms, 64 k-points, with a search for the band edges over many further k-points): 40 s on 16 vCPUs (Intel Xeon).", "Together these used 13 vCPU-minutes."]}}